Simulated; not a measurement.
{"formula": "Li4BeH6", "space_group": "Cc", "property": "effective masses", "method": {"name": "r²SCAN without spin–orbit coupling or phonons, as the bare bands' conductivity masses, averaged over each edge's carriers at 300 K", "program": "The DFT code and BoltzTraP2 26.3.1", "known_error": "In our tests against HSE06 with spin–orbit coupling, r²SCAN's mean masses were 8% off for the electrons of 12 semiconductors and 13% off for the holes of nine, which were mostly too light."}, "notes": ["A carrier's mass is the harmonic mean over directions.", "The distance to the next band is the least at one k-point, among the states within 0.1 eV of the edge.", "Coordinates of k are in the reciprocal axes of the conventional cell.", "The remaining notes are on the crystal's structure and ground state.", "The gap in r²SCAN is typically 20 to 30% too narrow, by our tests."], "structure": {"cell": {"a": 9.112, "b": 5.125, "c": 9.211, "beta": 112.44}, "sites": [["Li", "4a", 0, 0.0921, 0], ["Li", "4a", 0.1278, 0.3075, 0.3455], ["Li", "4a", 0.3072, 0.3757, 0.6847], ["Li", "4a", 0.346, 0.1098, 0.9927], ["Be", "4a", 0.0662, 0.2222, 0.7494], ["H", "4a", 0.1077, 0.4534, 0.6841], ["H", "4a", 0.1295, 0.26, 0.9165], ["H", "4a", 0.1387, 0.0013, 0.2106], ["H", "4a", 0.3207, 0.244, 0.505], ["H", "4a", 0.3978, 0.2944, 0.1836], ["H", "4a", 0.4473, 0.2853, 0.8818]], "relaxed_in": "r²SCAN", "starting_structure": "a calculated one from the Alexandria database"}, "values": {"electron_mass_mₑ": 1.4, "electron_masses_by_direction_mₑ": {"at 2° from [101]": 1.1, "at 3° from [10−1]": 1.5, "along b": 1.6}, "electron_density_of_states_mass_mₑ": 2.5, "effective_density_of_conduction_states_at_300_K_per_cm3": 1e+20, "conduction_bottom_at": "Γ", "distance_to_the_next_conduction_band_eV": 0.0, "hole_mass_mₑ": 2.1, "hole_masses_by_direction_mₑ": {"along b": 1.2, "at 6° from a": 2.2, "at 6° from the normal to the ab plane": 5.3}, "hole_density_of_states_mass_mₑ": 4.1, "effective_density_of_valence_states_at_300_K_per_cm3": 2.1e+20, "valence_top_at": "near k = (0, 0.68, 0)", "distance_to_the_next_valence_band_eV": 0.0}, "ground_state": {"method": "r²SCAN", "program": "dft", "energy_above_hull_meV_per_atom": 20, "magnetic_order": "none"}, "run_times": {"this_property": ["r²SCAN single point with band energies, 5 runs (22 atoms, 64 k-points): from 6 s (bands at 78 k-points) to 7 s (bands at 320 k-points) on 16 vCPUs, summing to 32 s.", "r²SCAN single point with band energies (22 atoms, 64 k-points, bands at 2 k-points): 8 s on 4 vCPUs (AMD EPYC).", "BoltzTraP2, band interpolation and Boltzmann transport (22 atoms, 6 bands, 591 irreducible k-points): 6 s on 4 vCPUs (AMD EPYC).", "Together these used 9.5 vCPU-minutes."]}}